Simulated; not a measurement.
{"formula": "BaCr2(P2O7)2", "space_group": "P-1", "property": "electronic permittivity and Born charges", "method": {"name": "HSE06 perturbation theory, with the ions held, on the structure from r²SCAN+U (U = 1 eV on Cr), in its magnetic order", "program": "dft", "known_error": "In our tests of HSE06 on 15 magnetic insulators, beside four in which it gave no value or didn't finish, the electronic permittivity was typically 6% from the measured one, and no crystal's mean error was much over 10%, except in two compounds of Eu, whose values were 20 and 51% too high."}, "notes": ["The indices and the reflectance, at normal incidence, hold well below the gap and above the vibrations, and the polarisability is by Clausius and Mossotti's relation. A single permittivity is a mean over directions, and the single index and the reflectance follow from the mean electronic permittivity. The principal indices are listed lowest first, and the birefringence is their spread.", "Tensors have x along a and y in the plane of a and b, and a Born tensor is that of the atom at its site's listed position, with a row for each direction of the field. An element's sites are numbered in the structure's order.", "The structure's stability wasn't tested in HSE06.", "The remaining notes are on the crystal's structure and ground state.", "In our tests on oxides, the gap in r²SCAN with a U missed measured ones by 0.5 eV on average, and was about as often too wide as too narrow.", "r²SCAN+U can choose the wrong magnetic order, or give one to a crystal that really has none."], "values": {"electronic_permittivity": 2.81, "refractive_index": 1.68, "principal_refractive_indices": [1.661, 1.677, 1.694], "birefringence": 0.033, "reflectance_below_the_gap": 0.064, "electronic_polarisability_Å3_per_formula_unit": 24.9, "electronic_permittivity_tensor": [[2.82, -0.03, 0.03], [-0.03, 2.84, 0], [0.03, 0, 2.78]], "born_charges_e": [{"site": "Ba", "mean": 2.72, "tensor": [[2.76, 0.1, 0.42], [0.08, 3.05, -0.01], [0.48, 0.06, 2.34]]}, {"site": "Cr", "mean": 3.51, "tensor": [[3.56, -0.39, -0.17], [-0.21, 3.44, -0.01], [0.28, 0.07, 3.51]]}, {"site": "P1", "mean": 3.75, "tensor": [[4.37, 0.41, -0.02], [0.21, 3.36, -0.14], [-0.43, 0.38, 3.5]]}, {"site": "P2", "mean": 3.86, "tensor": [[3.1, 0.04, 0.27], [-0.21, 4.23, 0.4], [-0.61, -0.55, 4.23]]}, {"site": "O1", "mean": -1.78, "tensor": [[-2.96, -0.71, -0.35], [-0.49, -1.27, -0.07], [-0.24, -0.14, -1.09]]}, {"site": "O2", "mean": -1.75, "tensor": [[-1.36, 0.24, 0.11], [0.21, -1.32, -0.37], [0.13, -0.65, -2.58]]}, {"site": "O3", "mean": -1.73, "tensor": [[-1.86, -0.87, 0.38], [-0.83, -1.85, 0.51], [0.59, 0.68, -1.49]]}, {"site": "O4", "mean": -1.81, "tensor": [[-1.49, 0.53, -0.48], [0.54, -2.5, 0.23], [-0.42, 0.22, -1.43]]}, {"site": "O5", "mean": -1.76, "tensor": [[-2.82, 0.44, 0.18], [0.34, -1.43, 0.19], [0.31, 0.07, -1.04]]}, {"site": "O6", "mean": -1.88, "tensor": [[-1.09, 0.23, -0.12], [0.34, -3.08, -0.77], [-0.05, -0.4, -1.47]]}, {"site": "O7", "mean": -1.76, "tensor": [[-0.85, 0.03, -0.02], [0.04, -1.11, 0.04], [0.19, 0.28, -3.31]]}]}, "structure": {"cell": {"a": 6.151, "b": 6.2, "c": 7.812, "alpha": 96.53, "beta": 101.63, "gamma": 105.53}, "sites": [["Ba", "1a", 0, 0, 0], ["Cr", "2i", 0.3746, 0.6916, 0.2263], ["P", "2i", 0.181, 0.4619, 0.805], ["P", "2i", 0.4822, 0.2471, 0.3355], ["O", "2i", 0.0685, 0.684, 0.2703], ["O", "2i", 0.2138, 0.6395, 0.9675], ["O", "2i", 0.2574, 0.6019, 0.6559], ["O", "2i", 0.3156, 0.3649, 0.2386], ["O", "2i", 0.3297, 0.3028, 0.8398], ["O", "2i", 0.4314, 0.0193, 0.2155], ["O", "2i", 0.4664, 0.2329, 0.5226]], "relaxed_in": "r²SCAN+U (U = 1 eV on Cr)", "starting_structure": "a calculated one from the Materials Project"}, "ground_state": {"method": "r²SCAN+U", "program": "dft", "energy_above_hull_meV_per_atom": 0, "magnetic_order": "antiferromagnetic"}, "run_times": {"this_property": ["HSE06 single point (42 atoms, 9 k-points, spin-polarised): 37 s on 16 vCPUs (AMD EPYC).", "HSE06 DFPT permittivity and Born charges with their ground state (42 atoms, 9 k-points, spin-polarised): 21 min on 32 vCPUs (AMD EPYC).", "Together these used 11 vCPU-hours."]}}